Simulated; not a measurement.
{"formula": "Pb2CrO4(TeO3)", "space_group": "P2_1/c", "property": "effective masses", "method": {"name": "r²SCAN without spin–orbit coupling or phonons, as the bare bands' conductivity masses, averaged over each edge's carriers at 300 K", "program": "The DFT code and BoltzTraP2 26.3.1"}, "notes": ["A carrier's mass is the harmonic mean over directions.", "The distance to the next band is the least at one k-point, among the states within 0.1 eV of the edge.", "A density-of-states mass gives the effective density of states at 300 K, and can lie under the conductivity mass where a band isn't parabolic.", "Spin–orbit coupling on its heavy atoms can change the masses markedly.", "Coordinates of k are in the reciprocal axes of the conventional cell.", "The remaining notes are on the crystal's structure and ground state.", "The gap in r²SCAN is typically 20 to 30% too narrow, by our tests."], "caution": "Some of these results are doubtful; see the notes after them.", "structure": {"cell": {"a": 7.621, "b": 10.645, "c": 9.62, "beta": 112.6}, "sites": [["Pb", "4e", 0.1421, 0.1548, 0.4949], ["Pb", "4e", 0.2101, 0.5419, 0.4346], ["Cr", "4e", 0.4774, 0.6216, 0.2024], ["Te", "4e", 0.2025, 0.638, 0.8077], ["O", "4e", 0.0426, 0.5426, 0.8761], ["O", "4e", 0.0619, 0.7113, 0.2848], ["O", "4e", 0.0619, 0.5858, 0.6059], ["O", "4e", 0.3221, 0.7215, 0.0886], ["O", "4e", 0.3419, 0.1016, 0.3491], ["O", "4e", 0.4505, 0.1735, 0.1247], ["O", "4e", 0.3768, 0.016, 0.6964]], "relaxed_in": "r²SCAN", "starting_structure": "a calculated one from the Materials Cloud three-dimensional crystals database, as copied in the data set Massive Atomic Diversity"}, "values": {"electron_mass_mₑ": 19, "electron_masses_by_direction_mₑ": {"at 3° from [101]": 16, "at 11° from [10−1]": 20, "along b": 25}, "electron_density_of_states_mass_mₑ": 17, "effective_density_of_conduction_states_at_300_K_per_cm3": 1.8e+21, "conduction_bottom_at": "near k = (0.33, 0, 0.33)", "distance_to_the_next_conduction_band_eV": 0.0, "hole_mass_mₑ": 1.6, "hole_masses_by_direction_mₑ": {"at 10° from a": 0.88, "at 10° from the normal to the ab plane": 2.5, "along b": 3.2}, "hole_density_of_states_mass_mₑ": 1.8, "effective_density_of_valence_states_at_300_K_per_cm3": 5.8e+19, "valence_top_at": "Γ", "distance_to_the_next_valence_band_eV": 0.03}, "ground_state": {"method": "r²SCAN", "program": "dft", "energy_above_hull_meV_per_atom": 0, "magnetic_order": "none"}, "notes_on_the_results": {"notes": ["The remaining notes are on the crystal's structure and ground state.", "The crystal's relaxation moved far from the starting structure."], "on_the_method": {"known_error": "We have no test on bands as narrow as its electrons', whose masses depend strongly on the functional, and whose real carriers often hop as small polarons, while in our tests the holes' masses of nine semiconductors were 13% off HSE06's."}}, "run_times": {"this_property": ["r²SCAN single point with band energies, 6 runs (44 atoms, 20 k-points): from 14 s (bands at 1 k-point) to 2.8 min (bands at 320 k-points) on 16 vCPUs (AMD EPYC), summing to 9.3 min.", "BoltzTraP2, band interpolation and Boltzmann transport (44 atoms, 12 bands, 416 irreducible k-points): 5 s on 4 vCPUs (AMD EPYC).", "Together these used 2.5 vCPU-hours."]}}